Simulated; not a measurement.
{"reaction": "[LaF3]2 → 2 LaF3", "what": "Splitting the dimer of lanthanum trifluoride, in the gas", "about": "Each species is calculated as one uncharged molecule in vacuum, in its lowest form found, whatever its form in a real solid, liquid or vapour. Molecules are chosen to fill series, and some have never been made.", "series": ["Splitting the dimer of MF3, in the gas", "Splitting the dimer of LaZ3, in the gas"], "method": {"program": "The DFT code, in Gaussian basis sets, with all electrons and scalar relativity (X2C).", "structures": "Shapes, conformers and spins were searched with the learned potential OrbMol-v2. The lowest few of each spin were then relaxed in PBE0-D3(BJ), which also gave the harmonic vibrations. That used x2c-TZVPPall on C and H, and the energies' basis on other atoms.", "energies": "Single points on those structures, each with a search for lower electronic states, in x2c-TZVPPall (quadruple zeta from K on) with added diffuse functions, and with no counterpoise correction. Open shells are unrestricted, and so is a singlet where that lowers it. Each species has the spin that is lowest in ωB97M-V, which is the main method. ωB97M(2) is a double hybrid.", "CCSD(T)": "On restricted Hartree–Fock orbitals, in x2c-TZVPPall, plus MP2's change on going to x2c-QZVPPall with added diffuse functions. Hf to Hg instead have cc-pwCVTZ-PP and cc-pwCVQZ-PP, with core potentials. The valence is correlated, with any shells just under it, and the rest is frozen. It isn't extrapolated to a complete basis.", "thermal_terms": "An ideal gas at 1 bar, of rigid rotors with PBE0-D3(BJ)'s unscaled harmonic vibrations. The entropy of modes under about 100 cm⁻¹ is damped by Grimme's formula. Only one conformer counts, so entropies and free energies of floppy molecules are rough. All the methods share these terms, and the spin–orbit shift.", "charges_and_bond_orders": "Intrinsic charges and spin populations come from the DFT code's own form of intrinsic atomic orbitals, and bond orders are Wiberg–Mayer indices in similar orbitals.", "spin_orbit_coupling": "Its shift is that of self-consistent two-component PBE0, in a triple-zeta basis with spin–orbit core potentials on heavy atoms. A light degenerate radical has its first-order lowering instead, and a free F, Cl or Br atom has its hydride's shift plus that lowering (an atom's from the DFT code's built-in PBE atom)."}, "check_against_measurements": "This reaction counts as unchecked, as the check had too few cases like it. On 20 measured enthalpies of splitting dimers (halides of Li, Na, K, Al, Ga, In, Sn and Fe, and Al2Me6), ωB97M-V is off by a mean of 5 kJ/mol (3.1%), and passes the marks that were set beforehand.", "check_of_the_search": "Of 139 random reactions that were searched again, with 2.5 times the effort and other random starts, 0 of 263 species and 2 of 32 saddles came out over 4 kJ/mol lower. The largest fall in a barrier was 41 kJ/mol (13%). The reaction enthalpies moved by a mean of 0.1 kJ/mol (0.04%). That leaves out 1 whose repeat hadn't ended.", "products_less_reactants": {"enthalpy_at_298_K_kJ_per_mol": {"ωB97M-V": 216.6, "PBE0-D3(BJ)": 203.6, "r²SCAN-D4": 202.6, "ωB97M(2)": 222.3, "CCSD(T)": 228.3}, "agreement": "The 5 values agree on its sign. They span 26 kJ/mol, or 12% of ωB97M-V's.", "its_parts_kJ_per_mol": {"ωB97M-V electronic energy": 221.9, "spin–orbit shift": -0.4, "PBE0-D3(BJ) zero-point energy": -3.4, "heating to 298 K": -1.4}, "PBE0-D3(BJ)_entropy_at_298_K_J_per_mol_K": 173, "ωB97M-V_Gibbs_energy_at_1_bar_kJ_per_mol": {"298 K": 165, "500 K": 127, "700 K": 90}, "D3(BJ)_dispersion's_part_of_PBE0's_value_kJ_per_mol": 6.6}, "ceilings_on_the_rate": {"method": "A rough ceiling, as no path was searched: the equilibrium constant, times the rate at which the two products would rejoin if every collision of hard spheres 5 Å across did so, and at most kT/h. A barrier to rejoining, a change of spin or the need to line up makes the real rate lower, perhaps by powers of ten. It's the forward rate alone, in the high-pressure limit, so a small molecule at a reactor's pressure can be far slower, and a surface far faster. The rates aren't checked against measurements, and an error of 10 kJ/mol changes one 8-fold at 300 °C. The methods share their entropies, whose error can be tenfold too, and isn't in the spread.", "200 °C": {"log10_of_the_rate_per_s": {"ωB97M-V": -5.3, "PBE0-D3(BJ)": -3.9, "r²SCAN-D4": -3.8, "ωB97M(2)": -6.0, "CCSD(T)": -6.6}, "spread_across_methods_in_powers_of_ten": 2.8, "in_ωB97M-V": {"set_by": "the products' parting", "ΔH_kJ_per_mol": 214, "log10_of_the_prefactor_of_exp(−ΔH/RT)_per_s": 18.3}}, "300 °C": {"log10_of_the_rate_per_s": {"ωB97M-V": -1.1, "PBE0-D3(BJ)": 0.1, "r²SCAN-D4": 0.1, "ωB97M(2)": -1.6, "CCSD(T)": -2.2}, "spread_across_methods_in_powers_of_ten": 2.3, "in_ωB97M-V": {"set_by": "the products' parting", "ΔH_kJ_per_mol": 212, "log10_of_the_prefactor_of_exp(−ΔH/RT)_per_s": 18.2}}, "400 °C": {"log10_of_the_rate_per_s": {"ωB97M-V": 1.8, "PBE0-D3(BJ)": 2.8, "r²SCAN-D4": 2.9, "ωB97M(2)": 1.4, "CCSD(T)": 0.9}, "spread_across_methods_in_powers_of_ten": 2.0, "in_ωB97M-V": {"set_by": "the products' parting", "ΔH_kJ_per_mol": 210, "log10_of_the_prefactor_of_exp(−ΔH/RT)_per_s": 18.1}}}, "species": [{"species": "[LaF3]2", "name": "lanthanum trifluoride dimer", "formula": "F6La2", "spin": "singlet", "starts_relaxed": {"by the learned potential": 56, "by DFT, until clearly higher": 5}, "in_PBE0-D3(BJ)": {"bonds_to_the_centre": [{"ligand": "F", "count": 4, "distances_Å": {"La–F": 2.095}, "bond_order": 0.88, "relaxed_force_constant_N_per_m": 255, "ligand's_intrinsic_charge_e": -0.51}, {"ligand": "F", "count": 2, "binds": "bridging", "distances_Å": {"La–F": [2.353, 2.353]}, "sum_of_those_bonds'_orders": 0.83, "ligand's_intrinsic_charge_e": -0.54}], "angles_degrees": {"F–La–F": [71, 115, 117]}, "distance_between_the_centres_Å": 3.839, "bond_order_between_the_centres": 0.0, "centre's_charge_e": {"intrinsic": 1.55, "Bader": 2.32}, "dipole_moment_D": 0.0, "highest_filled_level_eV": -10.27, "orbital_gap_eV": 8.79, "zero_point_energy_kJ_per_mol": 25.6, "entropy_at_298_K_J_per_mol_K": 475, "strongest_harmonic_infrared_bands_[cm⁻¹,km/mol]": [[117, 27], [311, 118], [369, 468], [514, 493], [525, 147]], "atoms_Å": "La 0.000 0.000 0.000; F -1.195 -0.512 1.643; F -0.769 1.452 -1.299; F 2.306 0.157 0.437; La 3.420 -1.636 -0.602; F 4.611 -1.122 -2.247; F 4.195 -3.087 0.695; F 1.113 -1.795 -1.038"}}, {"species": "LaF3", "name": "lanthanum trifluoride", "formula": "F3La", "spin": "singlet", "starts_relaxed": {"by the learned potential": 16, "by DFT, until clearly higher": 3}, "in_PBE0-D3(BJ)": {"bonds_to_the_centre": [{"ligand": "F", "count": 3, "distances_Å": {"La–F": 2.101}, "bond_order": 0.87, "relaxed_force_constant_N_per_m": 248, "ligand's_intrinsic_charge_e": -0.52}], "angles_degrees": {"F–La–F": [115]}, "centre's_charge_e": {"intrinsic": 1.55, "Bader": 2.28}, "dipole_moment_D": 3.73, "highest_filled_level_eV": -9.97, "orbital_gap_eV": 8.17, "zero_point_energy_kJ_per_mol": 11.1, "entropy_at_298_K_J_per_mol_K": 324, "strongest_harmonic_infrared_bands_[cm⁻¹,km/mol]": [[122, 30], [504, 512], [538, 19]], "atoms_Å": "La 0.000 0.000 0.000; F -0.159 -0.435 -2.050; F 1.766 0.985 0.571; F -0.624 -1.537 1.290"}}], "notes_on_the_results": {"remarks": ["The dimer is bridged by 2 F."]}, "run_times": ["search over shapes, conformers and spins, with the learned potential OrbMol-v2, 2 runs (4 to 8 atoms): 16 to 60 s each on 4 vCPUs (AMD EPYC).", "PBE0-D3(BJ) relaxations and vibrations, in the DFT code (8 atoms): 1,090 s on 8 vCPUs (AMD EPYC).", "single points in four functionals, with PBE0's charges and bond orders, in the DFT code (8 atoms): 135 s on 8 vCPUs (AMD EPYC).", "PBE0-D3(BJ) relaxations and vibrations, in the DFT code (4 atoms): 127 s on 4 vCPUs (AMD EPYC).", "single points in four functionals, with PBE0's charges and bond orders, in the DFT code (4 atoms): 34 s on 4 vCPUs (AMD EPYC).", "PBE0 single points without and with spin–orbit coupling, in the DFT code (8 atoms): 13 s on 8 vCPUs (AMD EPYC).", "CCSD(T) in a triple-zeta basis, and MP2 in a quadruple-zeta one, in the DFT code (8 atoms): 614 s on 16 vCPUs (Intel Xeon).", "PBE0 single points without and with spin–orbit coupling, in the DFT code (4 atoms): 3 s on 4 vCPUs (AMD EPYC).", "CCSD(T) in a triple-zeta basis, and MP2 in a quadruple-zeta one, in the DFT code (4 atoms): 15 s on 8 vCPUs (AMD EPYC)."]}